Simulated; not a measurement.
{"formula": "Nb6PtCu", "space_group": "Pm-3", "property": "electric field gradients and quadrupole couplings", "method": {"name": "r²SCAN", "program": "dft", "known_error": "In our tests on 74 crystals, 83 quadrupole couplings of various elements lay typically 10% from the measured ones, and within 25% four times in five, though small ones can be far off."}, "notes": ["The gradients are for atoms at rest. Vzz is the tensor's principal value of largest size. A coupling is the size of eQVzz/h, for the isotope's tabulated quadrupole moment Q (Stone, IAEA, INDC(NDS)-0833, 2021).", "Spin–orbit coupling is left out, which can move the gradients at and beside Pt. In our tests it moved some heavy elements' by next to nothing, and Bi's in Bi₂Se₃ by over half."], "values": {"sites": {"Nb": {"Vzz_1e21_V_per_m2": 9.16, "asymmetry": 0.46, "Vzz_axis": "along ⟨100⟩ (towards a neighbouring Nb)", "isotope": "93Nb", "quadrupole_coupling_size_MHz": 70.8, "highest_NQR_line_MHz": 11.6}, "Pt": {"Vzz_1e21_V_per_m2": 0.0}, "Cu": {"Vzz_1e21_V_per_m2": 0.0}}}, "structure": {"cell": {"a": 5.14}, "sites": [["Nb", "6f", 0.2492, 0, 0.5], ["Pt", "1a", 0, 0, 0], ["Cu", "1b", 0.5, 0.5, 0.5]], "relaxed_in": "r²SCAN", "starting_structure": "a calculated one, made by putting other elements into a structure from the Materials Project or the Crystallography Open Database and relaxing it with the learned potential PET-OMat"}, "ground_state": {"method": "r²SCAN", "program": "dft", "energy_above_hull_meV_per_atom": 41, "magnetic_order": "none"}, "notes_on_the_results": {"notes": ["By Löwdin's projections, Nb's d orbitals hold 4.37 electrons, and dxy + dx²−y² − (dxz + dyz)/2 − dz² is −0.32, with z along the axis of Vzz. These counts move charge from anions to cations, so they compare only between sites with like neighbours, and to about 0.03 electron. A positive imbalance makes Vzz more positive, but uneven p orbitals, which aren't counted, often outweigh it."]}, "run_times": {"this_property": ["r²SCAN single point with electric field gradients (8 atoms, 2,916 k-points): 11 s on 16 vCPUs (AMD EPYC).", "r²SCAN single point with electric field gradients (8 atoms, 1,372 k-points): 19 s on 4 vCPUs (AMD EPYC).", "r²SCAN single point (8 atoms, 686 k-points): 15 s on 4 vCPUs (AMD EPYC).", "Together these used 5.2 vCPU-minutes."]}}